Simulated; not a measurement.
{"formula": "SrCuCrS3", "space_group": "Cmcm", "property": "lattice thermal conductivity", "of": {"temperature_K": 600}, "method": {"name": "the phonons' Boltzmann equation with three-phonon, four-phonon and isotope scattering but none by spins, and wave-like tunnelling between branches, on forces from r²SCAN", "program": "The DFT code, phono3py 4.13 and FourPhonon 1.3, with our own scripts for the force constants", "known_error": "In our test of r²SCAN near 300 K on 7 crystals with such strongly damped phonons, it was typically a factor of 1.4 from the measured value, and mostly too low. None of those was a metal or a magnet, or held hydrogen."}, "notes": ["The crystal is taken as perfectly ordered, and any mixing of its elements on one kind of site, as in a solid solution, would usually lower the conductivity, and greatly if their masses differ widely.", "The conductivity is a mean over directions, for the perfect lattice as it is at 0 K, whether or not that survives to this temperature.", "The forces are those of the ferromagnetic state that was calculated, at 0 K. Heat that the spins carry is left out, and so is their scattering of phonons. That scattering would lower the lattice's part, above all where the spins are disordered. In our test at 300 K, MnF₂, MnO and MnTe, and NiO and Fe₂O₃ with a U, came out at 0.7 to 1.4 times their measured conductivities, but Cr₂O₃ at 3.4 times.", "The strongest bonds set the cubic forces' share, which says little of a loosely held atom.", "The carriers' medians are weighted by the heat that each mode carries, and that of the free path needn't be the product of the other two. These medians follow whichever modes still carry the heat, so more scattering can raise them.", "The carriers' speed along a direction is only its part that way, and the figures that name no direction are of the mean.", "Branches are counted from the lowest at each wavevector.", "The phonons' mesh has 750 wavevectors, and a listed mode's share of the heat is that of all its equivalent wavevectors together. The modes nearest Γ also stand for the longer waves that the mesh misses, so their shares, and those of the lowest frequencies, depend on the mesh. The four-phonon rates are sampled at random, so the lifetime and share of a mode that is scattered mostly that way can be far off.", "Tunnelling between branches is in the conductivity, and is left out of the shares of the heat and of the medians.", "An element's sites are numbered in the order in which the structure lists them.", "The heat capacity and the diffusivity too are the vibrations' alone.", "Wavevectors q are in the reciprocal axes of the conventional cell.", "The remaining notes are on the crystal's structure and ground state.", "r²SCAN can choose the wrong magnetic order, or give one to a crystal that really has none."], "caution": "Some of these results are doubtful; see the notes after them.", "structure": {"cell": {"a": 3.764, "b": 12.64, "c": 9.422}, "sites": [["Sr", "4c", 0, 0.25, 0.25], ["Cu", "4c", 0, 0.5322, 0.25], ["Cr", "4a", 0, 0, 0], ["S", "4c", 0, 0.9309, 0.25], ["S", "8f", 0, 0.3733, 0.5459]], "relaxed_in": "r²SCAN", "starting_structure": "a calculated one from the Open Quantum Materials Database"}, "values": {"conductivity_W_per_m_K": 1.8, "conductivity_by_axis_W_per_m_K": {"a": 2.8, "b": 1.4, "c": 1.4}, "isotopically_pure_conductivity_W_per_m_K": 1.8, "conductivity_in_100_nm_grains_W_per_m_K": 1.5, "conductivity_by_axis_within_one_100_nm_grain_W_per_m_K": {"a": 2.4, "b": 1.1, "c": 1.2}, "frequency_below_which_heat_is_carried_in_100_nm_grains_cm-1": {"50%": 73, "90%": 181}, "percent_of_heat_by_the_lowest_three_branches_in_100_nm_grains": 53, "lattice_thermal_diffusivity_mm2_per_s": 0.84, "isochoric_heat_capacity_MJ_per_m3_K": 2.17, "heat_carriers": {"median_free_path_nm": 8.5, "median_speed_km_per_s": 2.7, "median_lifetime_ps": 3.1, "percent_of_heat_capacity_that_carries_half_the_heat": 1.2}, "heat_carriers_along_the_best_direction": {"median_speed_km_per_s": 2.4, "median_lifetime_ps": 2.3, "percent_of_heat_capacity_that_carries_half_the_heat": 1.3}, "heat_carriers_along_the_worst_direction": {"median_speed_km_per_s": 2.0, "median_lifetime_ps": 3.1, "percent_of_heat_capacity_that_carries_half_the_heat": 0.57}, "frequency_below_which_heat_is_carried_cm-1": {"50%": 64, "90%": 171}, "percent_of_heat_by_frequency_cm-1": {"0 to 25": 8, "25 to 50": 31, "50 to 75": 22, "75 to 100": 13, "100 to 125": 7, "125 to 150": 6, "150 to 175": 5, "175 to 200": 4, "200 to 225": 1, "over 225": 5}, "percent_of_heat_by_branch": {"1": 16, "2": 19, "3": 26, "4": 5, "5": 5, "6": 3, "7 to 36": 27}, "modes_that_carry_the_most_heat": [{"branch": 3, "at": "q = (1/15, 0, 0)", "equivalent_wavevectors": 2, "frequency_cm-1": 35, "speed_km_per_s": 5.8, "lifetime_ps": 24, "percent_of_heat": 4.4}, {"branch": 3, "at": "q = (0, 1/5, 0)", "equivalent_wavevectors": 2, "frequency_cm-1": 26, "speed_km_per_s": 4.8, "lifetime_ps": 37, "percent_of_heat": 4.0}, {"branch": 2, "at": "q = (1/15, 1/5, 0)", "equivalent_wavevectors": 4, "frequency_cm-1": 24, "speed_km_per_s": 2.9, "lifetime_ps": 33, "percent_of_heat": 2.6}, {"branch": 3, "at": "q = (1/15, 1/5, 1/5)", "equivalent_wavevectors": 8, "frequency_cm-1": 54, "speed_km_per_s": 4.8, "lifetime_ps": 4.9, "percent_of_heat": 2.0}, {"branch": 3, "at": "q = (1/15, 1/5, 0)", "equivalent_wavevectors": 4, "frequency_cm-1": 45, "speed_km_per_s": 5.5, "lifetime_ps": 7.0, "percent_of_heat": 1.9}, {"branch": 3, "at": "q = (1/15, 0, 1/5)", "equivalent_wavevectors": 4, "frequency_cm-1": 48, "speed_km_per_s": 4.8, "lifetime_ps": 7.1, "percent_of_heat": 1.7}, {"branch": 1, "at": "q = (0, 1/5, 1/5)", "equivalent_wavevectors": 4, "frequency_cm-1": 27, "speed_km_per_s": 3.0, "lifetime_ps": 16, "percent_of_heat": 1.5}, {"branch": 1, "at": "q = (1/15, 1/5, 1/5)", "equivalent_wavevectors": 8, "frequency_cm-1": 30, "speed_km_per_s": 2.7, "lifetime_ps": 10, "percent_of_heat": 1.4}], "heat_capacity_weighted_anharmonic_linewidth_percent_of_frequency": 5.1, "cubic_forces_at_classical_thermal_displacements_percent_of_harmonic": 29, "four_phonon_percent_of_heat_carrying_phonons_scattering": 18, "tunnelling_percent_of_conductivity": 12}, "ground_state": {"method": "r²SCAN", "program": "dft", "energy_above_hull_meV_per_atom": 48, "magnetic_order": "ferromagnetic"}, "notes_on_the_results": {"notes": ["The force constants were fitted to the forces in 118 randomly displaced supercells, without the long-range forces of Born charges, which couldn't be calculated.", "The conductivity would be 23% higher without four-phonon scattering, and 1% lower in the relaxation-time approximation.", "Our own correction for the longest sound waves, which phono3py's mesh samples poorly, gives 10% of the conductivity.", "The grains' walls are taken to scatter every phonon. The conductivity in grains includes 0.22 W/(m K) of tunnelling, which was calculated again with the walls' scattering added to the modes' widths. The values by axis within one grain include tunnelling.", "Tunnelling isn't calculated again for the mean values without four-phonon scattering and with one isotope of each element, but is held at 0.22 W/(m K).", "By the fitted force constants, the lowest optical mode at Γ is 68 cm⁻¹, moving the atoms mostly along a, with 48% of its kinetic energy on Cu, 39% on Sr and 13% on S (13% on S1); and the lowest mode of the waves that double the cell, at q = (0, 0, 1/2), is 44 cm⁻¹, moving the atoms mostly along b, with 35% of its kinetic energy on Sr, 28% on S (18% on S2), 23% on Cu and 14% on Cr. A mode can be low because its atoms are heavy, so these shares needn't show which atom is held most loosely.", "At 600 K its phonons are strongly damped. Heat then also shifts their frequencies, which is left out, and can change the value by a third or more.", "A separate calculation of its harmonic spectrum, by frozen waves, found no imaginary mode at its own wavevectors.", "The remaining notes are on the crystal's structure and ground state.", "Without a U, the gap in r²SCAN of a compound with moments on an open d shell can be several times too narrow."]}, "run_times": {"this_property": ["Drawing of randomly displaced supercells: 1 s on 4 vCPUs (AMD EPYC).", "r²SCAN single point, 122 runs (spin-polarised): from 23 s (36 atoms, 3×3×3 k-mesh) to 3.3 min (60 atoms, 48 k-points) on 16 vCPUs (AMD EPYC), summing to 2.1 h.", "PBEsol+U single point, 12 runs (12 atoms, spin-polarised): from 8 s (24 k-points, light settings) to 17 s (40 k-points) on 4 vCPUs (AMD EPYC), summing to 2.4 min.", "PBEsol+U single point (12 atoms, 432 k-points, spin-polarised): 16 s on 16 vCPUs (AMD EPYC).", "PBEsol+U search for the lowest filling of the orbitals, 2 runs (12 atoms, 12 k-points, spin-polarised, light settings): 7 to 8 s each on 4 vCPUs (AMD EPYC).", "PBEsol+U relaxation (12 atoms, 160 k-points, spin-polarised, 6 steps): 20 s on 16 vCPUs (AMD EPYC).", "PBEsol+U single point with band energies, 3 runs (12 atoms, 432 k-points, spin-polarised): from 14 s (bands at 17 k-points) to 21 s (bands at 187 k-points) on 16 vCPUs (AMD EPYC), summing to 49 s.", "phono3py and FourPhonon, phonon Boltzmann transport with three-phonon scattering and randomly sampled four-phonon processes, after a fit of force constants to given forces (12 atoms, 750 three-phonon q-points): 3.6 min on 16 vCPUs (AMD EPYC).", "Together these used 35 vCPU-hours."]}}